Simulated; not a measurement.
{"title": "SiCl₄(g) + H* → SiCl₃* + HCl(g), at a surface Si atom at a step's edge on H-covered Si(001)-2×1 with unrebonded SB steps", "sort": "exchange with a surface group", "process": "epitaxy on Si from the vapour, or its doping, pretreatment or contamination", "equation": "SiCl₄(g) + H* → SiCl₃* + HCl(g)", "surface": "H-covered Si(001)-2×1 with unrebonded SB steps: a strip of the top layer, three dimers long, that repeats every eight surface spacings. The steps cross its dimer rows, and each atom of their edges keeps a dangling bond. Each dangling bond bears H. The site is a surface Si atom at a step's edge. In the equation, * marks a group on the surface.", "molecules": ["silicon tetrachloride"], "series": [{"series": "exchange with a surface group, as the face changes (reaction: SiCl₄(g) + H* → SiCl₃* + HCl(g); crystal: Si; cover of the other sites: H)", "what_changes": "the face", "here": "(001)-2×1 with unrebonded SB steps, at a surface Si atom at a step's edge"}, {"series": "exchange with a surface group, as the reaction changes (crystal: Si; face: (001)-2×1 with unrebonded SB steps; cover of the other sites: H; at a surface Si atom at a step's edge)", "what_changes": "the reaction", "here": "SiCl₄(g) + H* → SiCl₃* + HCl(g)"}], "method": {"slab": "The slab has 7 atomic layers, and was built at the bulk's r²SCAN+rVV10 lattice constants. Its lowest two layers are held, as is the underside's ending of H. The top's reconstruction and cover were chosen, and weren't tested against others. For this record DFT relaxed all but the 128 held atoms of the slab's 304 (Si₂₀₄H₁₀₀), in a periodic cell of 15.37 by 30.75 Å at 90° (4.73 nm²) that is 27.5 Å high.", "dft": "Plane-wave PAW DFT in our DFT code, with a cutoff of 510 eV (around which the plane waves fade out), the single k-point (0.25, 0.25), Gaussian smearing of 0.02 eV and a dipole correction. Each gas is one molecule in a box, at the same cutoff. Structures were converged on r²SCAN+rVV10's own forces, to 0.03 eV/Å unless a doubt says otherwise, by our optimiser, in which a learned potential only chooses the next point. Each energy is then a single point with a search for lower electronic states, magnetic ones included. The values in HSE06-D3(BJ), rev-vdW-DF2, RPBE and ωB97M-V are such single points on r²SCAN+rVV10's structures, and not those methods' own minima or saddles. RPBE has no dispersion term, so can put a state that dispersion binds, as it does a large adsorbed molecule, far too high.", "search": "Paths were searched with the potential PET-MAD (PET-MAD-S 1.6, learned from r²SCAN without spin), with D3(BJ) added. From 1 choice of reacting atoms it relaxed 112 poses with the bonds half made, tried to climb from 16 of them to saddles, and drove the bonds from 10 other starts, and found 18 paths, repeats included. 2 of the lowest paths were then tried in DFT. The record gives one that runs downhill from the gas if there is one, and otherwise the lowest, preferring those without side reactions. Each saddle has a negative curvature in DFT, and was followed down on both sides. A lower path, or another reaction altogether, may exist. Any barrier between the gas and the path's start wasn't searched for in DFT.", "clusters": "A value “on a cluster” is the slab's in ωB97M-V, plus the named method's less ωB97M-V's on H10Cl4Si5, which is cut from each structure around the reacting atoms, with H on its 8 cut bonds. A gas is its own cluster. Those runs are our DFT code's, all-electron and scalar-relativistic, with the functionals in x2c-TZVPPall with added diffuse functions, and with no counterpoise correction. CCSD(T) is on restricted Hartree–Fock orbitals, with a frozen core and frozen natural orbitals, in x2c-TZVPPall, and MP2 adds the step to x2c-QZVPPall with diffuse functions, without extrapolating. Whatever the cluster leaves out, such as most of a molecule's binding by dispersion, stays the hybrid's. As a test of the cut, the change from r²SCAN+rVV10 to ωB97M-V in the barrier differs by 0.11 eV between cluster and slab, or 4% of that value.", "zero_point_terms": "They are harmonic, from the vibrations of 11 atoms at and around the reacting bonds, with all the others held. Each is for r²SCAN+rVV10's own states, and needn't suit a method whose value is between others.", "warnings": "The optimiser's points go through the program's interface for dynamics, which can warn of a trajectory's energy whenever the search jumps to an unrelated structure. A real change of electronic state at a given structure shows against its single point, and is then listed as a doubt."}, "known_errors": ["This sort of step hasn't been checked against measurements. Where 17 of our saddles' energies from the gas were set against experiments, mostly for small molecules on silicon and metals, r²SCAN+rVV10 was off by 0.38 eV on average (70% of their mean size), and too low in 16. On the same structures the error was 0.30 eV (55%) in rev-vdW-DF2, 0.28 eV (51%) in RPBE.", "In 94 random steps of this kind, a second search with two to four times the tries found a path more than 0.1 eV lower, or one with no barrier, in 6, where barriers averaged 1.0 eV. Six slower ones hadn't ended, and neither search can find a mechanism that wasn't among its routes.", "On our structures, mostly of non-metals, VASP's single points repeated 133 of r²SCAN+rVV10's barriers to 0.008 eV on average (1% of their mean size), and 159 reaction energies to 0.012 eV (1%). A finer k-mesh moved such values by under 0.01 eV on average (under 1%), and by 0.17 eV at most.", "Energies are electronic ones, extrapolated to no smearing, with no zero-point, thermal or entropy terms and no spin–orbit coupling. They hold for this slab and coverage, and the slab's size wasn't varied for this case."], "reacting_bonds": {"site_and_mechanism": "the two bonds swap partners", "bonds_to_form": ["Si305–Si27", "Cl306–H303"], "bonds_to_break": ["Si305–Cl306", "Si27–H303"]}, "outcome": "One saddle was found on the path.", "values": [{"quantity": "barrier", "definition": "The energy of the saddle less that of the path's start.", "eV": {"r²SCAN+rVV10": 2.59, "CCSD(T) on a cluster": 2.84, "HSE06-D3(BJ)": 2.49, "rev-vdW-DF2": 2.43, "RPBE": 3.23, "ωB97M-V": 2.81}, "agreement": "The slab's 4 methods with dispersion span 0.38 eV, or 15% of r²SCAN+rVV10's value.", "zero_point_term_to_add_eV": {"r²SCAN+rVV10": -0.09}}, {"quantity": "saddle's energy from the gas", "definition": "The energy of the saddle less that of the reactants apart. It's negative where the saddle lies below the gas's level.", "eV": {"r²SCAN+rVV10": 2.28, "CCSD(T) on a cluster": 2.47, "HSE06-D3(BJ)": 2.05, "rev-vdW-DF2": 2.11, "RPBE": 3.41, "ωB97M-V": 2.43}, "agreement": "The slab's 4 methods with dispersion agree on the sign, and span 0.38 eV, or 17% of r²SCAN+rVV10's value. RPBE, without dispersion, has the same sign as r²SCAN+rVV10.", "zero_point_term_to_add_eV": {"r²SCAN+rVV10": -0.07}}, {"quantity": "reverse barrier", "definition": "The energy of the saddle less that of the path's end.", "eV": {"r²SCAN+rVV10": 1.6, "CCSD(T) on a cluster": 1.94, "HSE06-D3(BJ)": 1.73, "rev-vdW-DF2": 1.53, "RPBE": 1.84, "ωB97M-V": 1.85}, "agreement": "The slab's 4 methods with dispersion span 0.32 eV, or 20% of r²SCAN+rVV10's value.", "zero_point_term_to_add_eV": {"r²SCAN+rVV10": -0.06}}, {"quantity": "largest rise", "definition": "Each method's own largest rise from one state to a later one, between the reactants and the products, among the states that it calculated. In r²SCAN+rVV10 it's from the path's start to the saddle.", "eV": {"r²SCAN+rVV10": 2.59, "CCSD(T) on a cluster": 2.84, "HSE06-D3(BJ)": 2.49, "rev-vdW-DF2": 2.43, "RPBE": 3.41, "ωB97M-V": 2.81}, "agreement": "The slab's 4 methods with dispersion span 0.38 eV, or 15% of r²SCAN+rVV10's value.", "zero_point_term_to_add_eV": {"r²SCAN+rVV10": -0.09}}, {"quantity": "adsorption energy", "definition": "The energy of the path's start less that of the reactants apart. It's negative where the gas binds, before it reacts. Only places near the reacting sites were searched.", "eV": {"r²SCAN+rVV10": -0.31, "CCSD(T) on a cluster": -0.37, "HSE06-D3(BJ)": -0.44, "rev-vdW-DF2": -0.32, "RPBE": 0.18, "ωB97M-V": -0.38}, "agreement": "The slab's 4 methods with dispersion agree on the sign, and span 0.13 eV, or 42% of r²SCAN+rVV10's value. RPBE, without dispersion, has the opposite sign to r²SCAN+rVV10.", "zero_point_term_to_add_eV": {"r²SCAN+rVV10": 0.01}}, {"quantity": "reaction energy", "definition": "The energy of the products apart less that of the reactants apart. It's negative where the step releases energy. The surface after was relaxed from this path's end, and may not be in its lowest form.", "eV": {"r²SCAN+rVV10": 0.89, "CCSD(T) on a cluster": 0.74, "HSE06-D3(BJ)": 0.55, "rev-vdW-DF2": 0.77, "RPBE": 1.49, "ωB97M-V": 0.79}, "agreement": "The slab's 4 methods with dispersion agree on the sign, and span 0.34 eV, or 38% of r²SCAN+rVV10's value. RPBE, without dispersion, has the same sign as r²SCAN+rVV10.", "zero_point_term_to_add_eV": {"r²SCAN+rVV10": -0.04}}, {"quantity": "reaction energy before anything leaves", "definition": "The energy of the path's end less that of the reactants apart.", "eV": {"r²SCAN+rVV10": 0.69, "CCSD(T) on a cluster": 0.52, "HSE06-D3(BJ)": 0.33, "rev-vdW-DF2": 0.58, "RPBE": 1.57, "ωB97M-V": 0.58}, "agreement": "The slab's 4 methods with dispersion agree on the sign, and span 0.36 eV, or 52% of r²SCAN+rVV10's value. RPBE, without dispersion, has the same sign as r²SCAN+rVV10.", "zero_point_term_to_add_eV": {"r²SCAN+rVV10": -0.01}}, {"quantity": "desorption energy of what leaves", "definition": "The energy of the products apart less that of the path's end. It includes the surface's relaxation afterwards, and no barrier to it was searched for.", "eV": {"r²SCAN+rVV10": 0.2, "CCSD(T) on a cluster": 0.22, "HSE06-D3(BJ)": 0.22, "rev-vdW-DF2": 0.19, "RPBE": -0.08, "ωB97M-V": 0.21}, "agreement": "The slab's 4 methods with dispersion agree on the sign, and span 0.03 eV, or 15% of r²SCAN+rVV10's value. RPBE, without dispersion, has the opposite sign to r²SCAN+rVV10.", "zero_point_term_to_add_eV": {"r²SCAN+rVV10": -0.03}}], "rate_constants": {"about": "log₁₀ of rates in s⁻¹ over one saddle at one site, by harmonic transition-state theory. Each takes its method's energies, and r²SCAN+rVV10's quantum vibrations of the atoms that the zero-point terms cover, with those under 50 cm⁻¹ raised to that. The spread is that of the methods with dispersion. It isn't the whole error, since tunnelling, other paths, anharmonic motion and the other atoms' entropy are left out. None is given where a barrier is too low for the theory, or from a molecule that the method binds by under 3kT. They haven't been checked against measurements, and aren't rates of growth or etching.", "tables": [{"of": "From the gas over the saddle. It's for a free site and an ideal gas at 1 Torr, and holds while adsorbed molecules mostly desorb again. None is given where they would mostly fill the site.", "rates": [{"celsius": 400, "log10_per_second": {"r²SCAN+rVV10": -15.2, "CCSD(T) on a cluster": -16.6, "HSE06-D3(BJ)": -13.5, "rev-vdW-DF2": -13.9, "RPBE": -23.6, "ωB97M-V": -16.3}, "spread_in_decades": 3.1}, {"celsius": 600, "log10_per_second": {"r²SCAN+rVV10": -11.1, "CCSD(T) on a cluster": -12.2, "HSE06-D3(BJ)": -9.8, "rev-vdW-DF2": -10.1, "RPBE": -17.6, "ωB97M-V": -12.0}, "spread_in_decades": 2.4}, {"celsius": 800, "log10_per_second": {"r²SCAN+rVV10": -8.5, "CCSD(T) on a cluster": -9.4, "HSE06-D3(BJ)": -7.5, "rev-vdW-DF2": -7.7, "RPBE": -13.8, "ωB97M-V": -9.2}, "spread_in_decades": 1.9}, {"celsius": 1000, "log10_per_second": {"r²SCAN+rVV10": -6.7, "CCSD(T) on a cluster": -7.5, "HSE06-D3(BJ)": -5.8, "rev-vdW-DF2": -6.1, "RPBE": -11.2, "ωB97M-V": -7.3}, "spread_in_decades": 1.7}]}, {"of": "From the path's start over the saddle. The molecule can desorb instead, so this doesn't rank gases by how readily they react.", "rates": [{"celsius": 400, "log10_per_second": {"r²SCAN+rVV10": -6.3, "CCSD(T) on a cluster": -8.1, "HSE06-D3(BJ)": -5.6, "rev-vdW-DF2": -5.1, "RPBE": null, "ωB97M-V": -7.9}, "spread_in_decades": 3.0}, {"celsius": 600, "log10_per_second": {"r²SCAN+rVV10": -2.0, "CCSD(T) on a cluster": -3.4, "HSE06-D3(BJ)": -1.4, "rev-vdW-DF2": -1.0, "RPBE": null, "ωB97M-V": -3.2}, "spread_in_decades": 2.4}, {"celsius": 800, "log10_per_second": {"r²SCAN+rVV10": 0.8, "CCSD(T) on a cluster": -0.4, "HSE06-D3(BJ)": 1.3, "rev-vdW-DF2": 1.5, "RPBE": null, "ωB97M-V": -0.2}, "spread_in_decades": 1.9}, {"celsius": 1000, "log10_per_second": {"r²SCAN+rVV10": null, "CCSD(T) on a cluster": 1.7, "HSE06-D3(BJ)": 3.1, "rev-vdW-DF2": null, "RPBE": null, "ωB97M-V": 1.8}}]}, {"of": "Backwards from the path's end over the saddle. The molecule can desorb instead, so this doesn't rank gases by how readily they react.", "rates": [{"celsius": 400, "log10_per_second": {"r²SCAN+rVV10": null, "CCSD(T) on a cluster": -2.7, "HSE06-D3(BJ)": -1.1, "rev-vdW-DF2": null, "RPBE": null, "ωB97M-V": -2.0}}]}]}, "states": {"about": "All of these are r²SCAN+rVV10's, unless a key names another method. An atom's number is its place in the cell, and a bonded neighbour is any atom within about 1.3 times the sum of the covalent radii, which at a saddle can be a mere contact. Energies count from the surface before the step, with any arriving gas far away. An imaginary wavenumber is from DFT's curvature along a direction that the optimiser's model gave, so its size is a lower limit. Stiff vibrations are the harmonic ones above 1300 cm⁻¹, of the atoms around the reacting bonds alone. Bader's charges are left out where their basins were doubtful, and on a slab with covalent bonds between like atoms, where their signs can mislead. Löwdin's are on another scale, and are too positive by the electrons that their orbitals miss, as their mean shows. A slab's gap and edges are those of the whole thin slab at its k-points, surface states and underside included, so they aren't the material's own. Those points omit Γ, so they can overstate even the slab's gap, and serve only to compare states. Where a molecule has no bound empty level, its LUMO is a state of its box. The dipole is the whole cell's, and is positive where its positive end is on top.", "in_order": [{"state": "the surface before the step", "is": "a minimum", "lengths_Å": {"Si27–H303": 1.5}, "stiff_vibrations_per_cm": [2137, 2161], "bonded_neighbours_Å": {"Si27": "H303 1.50, Si59 2.34, Si3 2.36, Si58 2.36", "H303": "Si27 1.50"}, "loewdin_charges_e": {"Si27": 0.14, "H303": -0.05, "mean of all atoms": 0.04}, "gap_eV": {"r²SCAN+rVV10": 1.98, "HSE06-D3(BJ)": 2.43}, "band_edges_from_the_vacuum_eV": {"r²SCAN+rVV10": {"highest_filled": -5.4, "lowest_empty": -3.42}, "HSE06-D3(BJ)": {"highest_filled": -5.65, "lowest_empty": -3.22}}, "dipole_e_Å": 0.44}, {"state": "the arriving gas", "is": "a molecule of SiCl₄", "lengths_Å": {"Si305–Cl306": 2.02}, "bonded_neighbours_Å": {"Si305": "Cl306 2.02, Cl307 2.02, Cl308 2.02, Cl309 2.02", "Cl306": "Si305 2.02"}, "loewdin_charges_e": {"Si305": 1.19, "Cl306": -0.2, "mean of all atoms": 0.08}, "homo_lumo_gap_eV": {"r²SCAN+rVV10": 7.08, "HSE06-D3(BJ)": 7.89}}, {"state": "the path's start", "is": "a minimum", "energy_eV": -0.31, "lengths_Å": {"Si305–Si27": 4.73, "Cl306–H303": 2.96, "Si305–Cl306": 2.03, "Si27–H303": 1.49}, "stiff_vibrations_per_cm": [2156, 2174], "bonded_neighbours_Å": {"Si27": "H303 1.49, Si59 2.34, Si58 2.36, Si3 2.36", "H303": "Si27 1.49", "Si305": "Cl309 2.02, Cl308 2.02, Cl307 2.03, Cl306 2.03", "Cl306": "Si305 2.03"}, "loewdin_charges_e": {"Si27": 0.13, "H303": -0.06, "Si305": 1.17, "Cl306": -0.2, "mean of all atoms": 0.04}, "gap_eV": {"r²SCAN+rVV10": 1.97, "HSE06-D3(BJ)": 2.43}, "dipole_e_Å": 0.47}, {"state": "the saddle", "is": "a saddle", "energy_eV": 2.28, "lengths_Å": {"Si305–Si27": 2.7, "Cl306–H303": 1.75, "Si305–Cl306": 2.69, "Si27–H303": 1.81}, "angles_deg": {"Cl306–Si305–Si27": 80, "H303–Si27–Si305": 38, "Si305–Cl306–H303": 38, "Si27–H303–Cl306": 152}, "imaginary_wavenumber_per_cm": 734, "stiff_vibrations_per_cm": [2216], "bonded_neighbours_Å": {"Si27": "H303 1.81, Si3 2.36, Si59 2.38, Si58 2.39, Si305 2.70", "H303": "Si305 1.70, Si27 1.81", "Si305": "H303 1.70, Cl308 2.03, Cl309 2.03, Cl307 2.08, Cl306 2.69, Si27 2.70", "Cl306": "Si305 2.69"}, "loewdin_charges_e": {"Si27": 0.11, "H303": 0.07, "Si305": 1.03, "Cl306": -0.41, "mean of all atoms": 0.04}, "gap_eV": {"r²SCAN+rVV10": 1.86, "HSE06-D3(BJ)": 2.32}, "dipole_e_Å": 0.19}, {"state": "the path's end", "is": "a minimum", "energy_eV": 0.69, "lengths_Å": {"Si305–Si27": 2.37, "Cl306–H303": 1.29, "Si305–Cl306": 5.24, "Si27–H303": 5.78}, "stiff_vibrations_per_cm": [2213, 2869], "bonded_neighbours_Å": {"Si27": "Si3 2.36, Si305 2.37, Si59 2.38, Si58 2.39", "H303": "Cl306 1.29", "Si305": "Cl308 2.05, Cl307 2.05, Cl309 2.07, Si27 2.37", "Cl306": "H303 1.29"}, "loewdin_charges_e": {"Si27": -0.04, "H303": 0.26, "Si305": 0.9, "Cl306": -0.19, "mean of all atoms": 0.04}, "gap_eV": {"r²SCAN+rVV10": 1.96, "HSE06-D3(BJ)": 2.42}, "dipole_e_Å": 0.17}, {"state": "the surface after the step", "is": "a minimum", "lengths_Å": {"Si305–Si27": 2.37}, "stiff_vibrations_per_cm": [2212], "bonded_neighbours_Å": {"Si27": "Si3 2.36, Si305 2.37, Si59 2.38, Si58 2.39", "Si305": "Cl308 2.05, Cl309 2.05, Cl307 2.05, Si27 2.37"}, "loewdin_charges_e": {"Si27": -0.04, "Si305": 0.91, "mean of all atoms": 0.04}, "gap_eV": {"r²SCAN+rVV10": 1.97, "HSE06-D3(BJ)": 2.43}, "band_edges_from_the_vacuum_eV": {"r²SCAN+rVV10": {"highest_filled": -5.47, "lowest_empty": -3.5}, "HSE06-D3(BJ)": {"highest_filled": -5.73, "lowest_empty": -3.3}}, "dipole_e_Å": 0.24}, {"state": "the leaving gas", "is": "a molecule of HCl", "lengths_Å": {"Cl306–H303": 1.28}, "stiff_vibrations_per_cm": [2969], "bonded_neighbours_Å": {"H303": "Cl306 1.28", "Cl306": "H303 1.28"}, "loewdin_charges_e": {"H303": 0.28, "Cl306": -0.19, "mean of all atoms": 0.05}, "homo_lumo_gap_eV": {"r²SCAN+rVV10": 7.77, "HSE06-D3(BJ)": 8.29}}]}, "structures": {"about": "Positions in Å of the reacting groups and the atoms that hold them, with the vacuum along +z. The slab is periodic in its plane, so two bonded atoms may be printed a cell apart. The minima and saddles are r²SCAN+rVV10's.", "the path's start": "Si3 8.40 15.36 15.00; Si27 7.76 13.47 13.73; Si58 5.76 13.48 12.48; Si59 9.62 13.39 12.31; H303 7.78 12.21 14.54; Si305 7.53 11.54 18.04; Cl306 9.27 11.94 17.08; Cl307 5.95 12.20 16.96; Cl308 7.37 9.54 18.31; Cl309 7.54 12.47 19.83", "the saddle": "Si3 8.50 15.57 15.01; Si27 7.73 13.66 13.87; Si58 5.73 13.47 12.56; Si59 9.62 13.34 12.45; H303 8.24 12.26 14.92; Si305 7.29 12.57 16.30; Cl306 9.43 11.14 15.53; Cl307 5.72 13.92 16.47; Cl308 6.30 10.82 16.61; Cl309 8.51 13.15 17.81", "the path's end": "Si3 8.44 15.56 14.96; Si27 7.72 13.59 13.89; Si58 5.75 13.48 12.55; Si59 9.59 13.35 12.44; H303 9.22 8.79 16.75; Si305 7.55 12.27 15.86; Cl306 9.61 7.59 16.99; Cl307 7.27 13.37 17.56; Cl308 5.94 11.01 15.87; Cl309 9.29 11.22 16.21"}, "run_times": ["relaxations with the learned potential PET-MAD and D3(BJ) (304 atoms): 45 s on 8 vCPUs (AMD EPYC).", "search for the step's paths with the learned potential PET-MAD and D3(BJ) (309 atoms): 4,403 s on 16 vCPUs (AMD EPYC).", "r²SCAN+rVV10 relaxation in our DFT code, with the learned potential PET-MAD choosing the steps, 3 runs (304 to 309 atoms): 172 to 312 s each on 16 vCPUs (AMD EPYC).", "a run of our DFT code that needed more memory, 8 runs (304 to 309 atoms): 141 to 263 s each on 16 vCPUs (AMD EPYC).", "r²SCAN+rVV10 single point in our DFT code, with a search for lower electronic states, 6 runs (304 to 309 atoms): 234 to 328 s each on 32 vCPUs (AMD EPYC, Intel Xeon).", "r²SCAN+rVV10 relaxation of a molecule in our DFT code, with the learned potential PET-MAD choosing the steps, 2 runs (2 to 5 atoms): 13 to 22 s each on 8 vCPUs (AMD EPYC).", "r²SCAN+rVV10 single point of a molecule in our DFT code, with a search for lower electronic states, 2 runs (2 to 5 atoms): 20 to 22 s each on 8 vCPUs (AMD EPYC, Intel Xeon).", "r²SCAN+rVV10 search for saddles and their ends in our DFT code, with the learned potential PET-MAD choosing the steps (309 atoms): 5,328 s on 16 vCPUs (Intel Xeon).", "rev-vdW-DF2 single point of a molecule in our DFT code, with a search for lower electronic states, 2 runs (2 to 5 atoms): 12 to 16 s each on 8 vCPUs (AMD EPYC, Intel Xeon).", "RPBE single point of a molecule in our DFT code, with a search for lower electronic states, 2 runs (2 to 5 atoms): 9 to 16 s each on 8 vCPUs (Intel Xeon).", "HSE06-D3(BJ) single point of a molecule in our DFT code, with a search for lower electronic states, 2 runs (2 to 5 atoms): 14 to 17 s each on 8 vCPUs (AMD EPYC, Intel Xeon).", "ωB97M-V single point of a molecule in our DFT code, with a search for lower electronic states, 2 runs (2 to 5 atoms): 55 to 73 s each on 8 vCPUs (AMD EPYC, Intel Xeon).", "rev-vdW-DF2 single point in our DFT code, with a search for lower electronic states (304 atoms): 209 s on 32 vCPUs (Intel Xeon).", "RPBE single point in our DFT code, with a search for lower electronic states (304 atoms): 386 s on 16 vCPUs (AMD EPYC).", "HSE06-D3(BJ) single point in our DFT code, with a search for lower electronic states (304 atoms): 48 s on one H100.", "ωB97M-V single point in our DFT code, with a search for lower electronic states (304 atoms): 264 s on one H200.", "rev-vdW-DF2 single points on 4 structures in our DFT code, with a search for lower electronic states (309 atoms): 834 s on 32 vCPUs (AMD EPYC).", "RPBE single points on 4 structures in our DFT code, with a search for lower electronic states (309 atoms): 1,548 s on 16 vCPUs (AMD EPYC).", "HSE06-D3(BJ) single points on 4 structures in our DFT code, with a search for lower electronic states (309 atoms): 199 s on one H200.", "ωB97M-V single points on 4 structures in our DFT code, with a search for lower electronic states (309 atoms): 1,213 s on one H200.", "r²SCAN+rVV10 force constants by finite differences in our DFT code, 5 runs (304 to 309 atoms): 2,903 to 4,642 s each on 16 vCPUs (AMD EPYC, Intel Xeon).", "r²SCAN+rVV10 force constants by finite differences in our DFT code, 2 runs (2 to 5 atoms): 35 to 76 s each on 8 vCPUs (AMD EPYC, Intel Xeon).", "single points of a molecule or a capped cluster in HSE06-D3(BJ), ωB97M-V, r²SCAN+rVV10, in a triple-zeta basis, in our DFT code, 7 runs (2 to 19 atoms): 7 to 39 s each on 8 vCPUs (AMD EPYC).", "CCSD(T) of a molecule or a capped cluster in a triple-zeta basis, with MP2 in a quadruple-zeta one, in our DFT code, 3 runs (2 to 14 atoms): 7 to 83 s each on 8 vCPUs (AMD EPYC, Intel Xeon).", "CCSD(T) of a molecule or a capped cluster in a triple-zeta basis, with MP2 in a quadruple-zeta one, in our DFT code, 3 runs (19 atoms): 69 to 99 s each on 32 vCPUs (AMD EPYC).", "CCSD(T) of a molecule or a capped cluster in a triple-zeta basis, with MP2 in a quadruple-zeta one, in our DFT code (17 atoms): 85 s on 16 vCPUs (AMD EPYC)."]}